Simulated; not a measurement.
{"formula": "EuSc(BO3)2", "space_group": "R-3", "property": "Mössbauer parameters", "of": {"nucleus": "151Eu"}, "method": {"name": "r²SCAN", "program": "dft", "known_error": "In our tests its isomer shifts missed 26 measured ones by 1.3 mm/s on average, of a range of 14."}, "notes": ["The parameters are for atoms at rest. Velocities are for the γ ray of 21.54 keV. The coupling is eQVzz, for the ground level's tabulated quadrupole moment Q of +903 mb (Stone, IAEA, INDC(NDS)-0833, 2021).", "The isomer shift is against EuF₃, from the density at the nucleus by a straight line that is fitted to the measured shifts of 26 sites. It spreads the shifts of Eu(II) about half as widely again as they are measured. For Eu(III) it has held only in oxides and a fluoride. Beside Cl and Br, r²SCAN left that ion partly divalent, and its shift 4 mm/s too low. We haven't compared this nucleus's calculated couplings with measured ones.", "Spin–orbit coupling is left out, which can move the gradients at and beside Eu. In our tests it moved some heavy elements' by next to nothing, and Bi's in Bi₂Se₃ by over half.", "The gradients are those of the magnetic state, whose order, uneven filling of the orbitals or slight distortion can give a site a gradient or an asymmetry that the structure's symmetry forbids.", "The line was fitted to shifts from −13.6 to +0.8 mm/s, so one outside that range may be further off.", "The remaining notes are on the crystal's structure and ground state.", "r²SCAN puts Eu's filled 4f levels too high, which narrows the gap of a compound of divalent Eu or closes it, and its volume can be 5% too small. It also binds trivalent Eu too weakly, by about 0.6 eV for each Eu atom beyond its usual error, in our test against measurement.", "Beside the open 4f shell of trivalent Ce, Eu or Yb, the gap in r²SCAN usually opens at the 4f levels, and was 4 to 8 times too narrow in our tests on five oxides.", "r²SCAN can choose the wrong magnetic order, or give one to a crystal that really has none."], "caution": "The crystal's structure or ground state is in some doubt; see the notes after the results.", "values": {"sites": {"Eu": {"isomer_shift_mm_per_s": 1.2, "quadrupole_coupling_mm_per_s": null}}}, "structure": {"cell": {"a": 4.906, "c": 16.209}, "sites": [["Eu", "3a", 0, 0, 0], ["Sc", "3b", 0, 0, 0.5], ["B", "6c", 0, 0, 0.2434], ["O", "18f", 0.0278, 0.2933, 0.2449]], "relaxed_in": "r²SCAN", "starting_structure": "a calculated one, made by putting other elements into a structure from the Materials Project or the Crystallography Open Database and relaxing it with the learned potential PET-OMat"}, "ground_state": {"method": "r²SCAN", "program": "dft", "energy_above_hull_meV_per_atom": 22, "magnetic_order": "ferromagnetic", "kind_of_order_is_decided_in_this_method": false}, "notes_on_the_results": {"notes": ["At Eu the calculation gives a quadrupole coupling eQVzz of −11.08 mm/s, from Vzz = −8.81 at 51° to its shortest bond (to O) and η = 0.76, with Vzz in 10²¹ V/m².", "No quadrupole coupling is given as a value, since the f shell isn't half full, and this calculation can't be relied on for which of its orbitals are filled.", "No hyperfine field is given, since in our tests at Eu and Gd its contact part was 3 to 8 times the whole measured field.", "The remaining notes are on the crystal's structure and ground state.", "Its Eu has a moment of about 6 μB, which marks it as trivalent, or nearly so. The real trivalent ion has no moment in its ground state, since its orbital moment, which is left out here, cancels its spin. r²SCAN also puts its one empty majority-spin 4f level at or just above the Fermi level, which closes any real gap or makes it far too narrow.", "The magnetic order is undecided, since the lowest states are too close to rank with confidence.", "A distortion to a lower symmetry strains the crystal by up to 0.9% and shifts atoms by up to 0.02 Å, which is averaged out in the structure that is given."]}, "run_times": {"this_property": ["r²SCAN single point with electric field gradients (10 atoms, 360 k-points, spin-polarised): 67 s on 16 vCPUs (Intel Xeon)."]}}